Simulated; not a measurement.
{"formula": "Hf7ZrO16", "space_group": "P1", "property": "surface energy and band edges", "of": {"face": "(1 1 0)", "terminations": ["4 O, with 2 O at 0.12 Å and 2 Hf at 0.24 Å beneath it as cut", "4 O, with 2 O at 0.11 Å and HfZr at 0.25 Å beneath it as cut"]}, "method": {"name": "r²SCAN on a slab", "program": "dft", "known_error": "In our r²SCAN tests on ten faces, ionisation energies were 0.8 eV too low on average and up to 1.7 (MgO and ZnO), and seven faces' affinities 0.4 eV off on average and up to 1.2; the surface energy is untested."}, "notes": ["The band edges are the crystal's own, and leave out the face's states in the gap, which either side may hold.", "The cut breaks 13.6 Hf–O (2.03 to 2.25 Å) and 2.7 Zr–O (2.13 to 2.26 Å) bonds per nm², for the two new faces together.", "The slab's two sides differ, so its energy and stress are their means, and any pair of numbers is in the order of the terminations.", "The slab is bare and stoichiometric. A learned potential (PET-OMat) chose its cut and starting positions, from which r²SCAN relaxed it, with its middle held. A reconstruction may have been missed.", "The values leave out spin–orbit coupling.", "The remaining notes are on the crystal's structure and ground state.", "The gap in r²SCAN is typically 20 to 30% too narrow, by our tests."], "caution": "Some of these results are doubtful; see the notes after them.", "values": {"mean_surface_energy_J_per_m2": 1.78, "ionisation_energy_eV": [6.32, 6.29], "electron_affinity_eV": [1.55, 1.52], "filled_surface_states_above_valence_top_eV": 0.48, "empty_surface_states_below_conduction_bottom_eV": 0.13, "mean_tensile_surface_stress_averaged_over_directions_N_per_m": -0.7, "outer_atoms_move_out_from_slab_middle_A": [{"O": -0.04}, {"O": -0.03}]}, "structure": {"cell": {"a": 7.137, "b": 7.146, "c": 7.276, "alpha": 119.25, "beta": 119.16, "gamma": 90.33}, "sites": [["Hf", "1a", 0, 0, 0], ["Hf", "1a", 0.0167, 0.0165, 0.4999], ["Hf", "1a", 0.0326, 0.5323, 0.5653], ["Hf", "1a", 0.0493, 0.5493, 0.065], ["Hf", "1a", 0.4997, 0.4991, 0.0001], ["Hf", "1a", 0.5324, 0.0313, 0.5646], ["Hf", "1a", 0.5497, 0.0486, 0.0646], ["Zr", "1a", 0.5174, 0.5161, 0.5013], ["O", "1a", 0.0004, 0.8604, 0.6645], ["O", "1a", 0.1216, 0.3709, 0.7642], ["O", "1a", 0.1782, 0.928, 0.3012], ["O", "1a", 0.1861, 0.5481, 0.398], ["O", "1a", 0.3207, 0.1787, 0.1639], ["O", "1a", 0.3693, 0.7268, 0.8975], ["O", "1a", 0.389, 0.1384, 0.8005], ["O", "1a", 0.4096, 0.6602, 0.2634], ["O", "1a", 0.5011, 0.359, 0.6654], ["O", "1a", 0.6224, 0.8726, 0.7653], ["O", "1a", 0.6784, 0.4272, 0.2992], ["O", "1a", 0.6877, 0.0481, 0.3991], ["O", "1a", 0.8202, 0.6811, 0.1643], ["O", "1a", 0.8688, 0.2279, 0.8988], ["O", "1a", 0.8918, 0.6402, 0.802], ["O", "1a", 0.9104, 0.1598, 0.2646]], "relaxed_in": "r²SCAN", "starting_structure": "an ordered model of a disordered alloy, made by putting other elements into a structure from the Materials Project or the Crystallography Open Database and relaxing it with the learned potential PET-OMat", "slab": {"atoms": 120, "thickness_A": 18.2, "surface_cell": {"a": 7.28, "b": 10.13, "gamma": 89.9}}}, "ground_state": {"method": "r²SCAN", "program": "dft", "energy_above_hull_meV_per_atom": 20, "magnetic_order": "none"}, "notes_on_the_results": {"notes": ["A calculation of the band edges in HSE06 failed.", "The surface stress isn't converged with thickness: a thinner slab gives -0.2 N/m."]}, "run_times": {"this_property": ["The learned potential PET-OMat, first guess at the structure, which DFT may not use (24 atoms): 11 s on 4 vCPUs (Intel Xeon).", "The learned potential PET-OMat, screening and relaxations of candidate slabs, 6 runs (at most 128 atoms): from 76 s (1 face) to 4.9 min (13 faces) on 16 vCPUs, summing to 19 min.", "r²SCAN single point, 49 runs: from 21 s (96 atoms, 2 k-points, cell with vacuum) to 22 min (144 atoms, 40 k-points, cell with vacuum) on 16 vCPUs (AMD EPYC), summing to 3.9 h.", "r²SCAN single point, 8 runs: from 21 s to 46 s (both of those: 24 atoms, 45 k-points) on 4 vCPUs (AMD EPYC), summing to 4.4 min.", "r²SCAN relaxation in a fixed cell, 8 runs (cell with vacuum): from 30 s (48 atoms, 9 k-points, 5 steps) to 6.1 min (144 atoms, 6 k-points, 8 steps) on 16 vCPUs (AMD EPYC), summing to 16 min.", "r²SCAN single point with band energies, 4 runs (cell with vacuum): from 83 s (72 atoms, 9 k-points, bands at 20 k-points) to 6.4 min (144 atoms, 6 k-points, bands at 17 k-points) on 16 vCPUs (AMD EPYC), summing to 14 min.", "r²SCAN single point with band energies (24 atoms, 3×3×3 k-mesh, bands at 1 k-point): 26 s on 4 vCPUs (AMD EPYC).", "HSE06 single point with band energies (24 atoms, 3×3×3 k-mesh, bands at 3 k-points): 58 s on 16 vCPUs (AMD EPYC).", "HSE06 single point, 3 runs (cell with vacuum): from 12 min (48 atoms, 4 k-points) to 97 min (96 atoms, 2 k-points) on 16 vCPUs (AMD EPYC), summing to 2.0 h.", "HSE06 single point, unfinished (72 atoms, 4 k-points, cell with vacuum): 5.0 h on 16 vCPUs (AMD EPYC).", "Together these used 190 vCPU-hours.", "These runs were for 15 cuts of its faces together."]}}